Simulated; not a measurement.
{"formula": "BiSbTe3", "space_group": "P2/m", "property": "quasiparticle band gap", "method": {"name": "G₀W₀ from r²SCAN, without phonons or spin–orbit coupling", "program": "dft", "known_error": "In our tests on nine simple compounds of Tl, Pb or Bi, G₀W₀ from r²SCAN was 0.7 eV too wide on average without spin–orbit coupling."}, "notes": ["Spin–orbit coupling on Bi, Sb and Te can narrow the gap by tenths of an eV or more where their p or d states form a band edge, above all a degenerate one.", "The DFT code gives the quasiparticle levels, and our own scripts extrapolate them in plane waves and k-points and interpolate them onto a denser mesh of k-points.", "The remaining notes are on the crystal's structure and ground state.", "The ground state's two gaps alone don't show whether spin–orbit coupling has inverted the bands."], "caution": "Some of these results are doubtful; see the notes after them.", "structure": {"cell": {"a": 7.521, "b": 4.338, "c": 10.715, "beta": 103.49}, "sites": [["Bi", "2m", 0.3964, 0, 0.1946], ["Sb", "2n", 0.1015, 0.5, 0.8087], ["Te", "1a", 0, 0, 0], ["Te", "1e", 0.5, 0.5, 0], ["Te", "2m", 0.207, 0, 0.6467], ["Te", "2n", 0.2762, 0.5, 0.3593]], "relaxed_in": "r²SCAN+rVV10", "starting_structure": "an ordered model of a disordered alloy, made by putting other elements into a structure from the Materials Project or the Crystallography Open Database and relaxing it with the learned potential PET-OMat"}, "values": {"band_gap_eV": 0.66, "gap_type": "direct", "valence_top_at": "Γ", "conduction_bottom_at": "Γ", "least_direct_gap_eV": 0.66, "numerical_error_eV": 0.06, "quasiparticle_weight_at_valence_top": 0.76, "quasiparticle_weight_at_conduction_bottom": 0.77, "gap_between_the_same_states_in_r²SCAN_eV": 0.49, "gap_between_the_same_states_with_bare_exchange_eV": 3.9, "band_gap_with_spin_orbit_eV": null}, "ground_state": {"method": "r²SCAN+rVV10", "program": "dft", "energy_above_hull_meV_per_atom": 0, "band_gap_eV": 0.47, "band_gap_with_spin_orbit_eV": 0.1, "magnetic_order": "none"}, "notes_on_the_results": {"notes": ["G₀W₀ starts from r²SCAN without rVV10, whose gap on this structure is 0.49 eV.", "On 36 k-points, with the screening and the empty bands cut off at 100 eV, G₀W₀'s gap is an unconverged 0.56 eV. Extrapolating the mesh, from 18 and 36 points, changes that by +0.02 eV. Extrapolating the basis, by runs with harder PAW files and cutoffs of up to 260 eV on a coarser mesh, and by a remainder that is fitted to higher cutoffs in small cells, changes it by +0.08 eV. The numerical error is about ±0.06 eV, mostly from the basis.", "The gap with spin–orbit coupling isn't given as a value. The coupling leaves r²SCAN with a least direct gap of 0.17 eV, too narrow to rule out an inversion of the bands. Adding its shifts all the same would leave 0.30 eV, which may be far out. If the bands are inverted, the shifts go to the wrong states, and that figure is too wide by about twice r²SCAN's inverted gap."]}, "run_times": {"this_property": ["G₀W₀@r²SCAN quasiparticle energies with their ground state, 2 runs (10 atoms): 21 s (18 k-points, 850 bands, 100 eV screening cutoff) and 78 s (2 k-points, 3,328 bands, 260 eV screening cutoff) on 16 vCPUs (AMD EPYC).", "G₀W₀@r²SCAN quasiparticle energies with their ground state (10 atoms, 36 k-points, 850 bands, 100 eV screening cutoff): 45 s on 60 vCPUs (Intel Xeon).", "G₀W₀@r²SCAN quasiparticle energies with their ground state, 3 runs (10 atoms, 2 k-points): from 13 s (850 bands, 100 eV screening cutoff) to 63 s (1,728 bands, 165 eV screening cutoff) on 4 vCPUs (AMD EPYC), summing to 1.8 min.", "r²SCAN+rVV10 single point with band energies (10 atoms, 72 k-points, bands at 17 k-points): 7 s on 16 vCPUs (AMD EPYC).", "r²SCAN+rVV10 single point with band energies (10 atoms, 72 k-points, bands at 2 k-points): 12 s on 4 vCPUs (AMD EPYC).", "r²SCAN single point, 2 runs (10 atoms): 9 s (30 k-points) and 19 s (120 k-points) on 4 vCPUs (AMD EPYC).", "r²SCAN single point with band energies (10 atoms, 72 k-points, bands at 124 k-points): 15 s on 16 vCPUs (AMD EPYC).", "r²SCAN single point with band energies, 4 runs (10 atoms): from 13 s (72 k-points, bands at 2 k-points) to 20 s (72 k-points, bands at 33 k-points) on 4 vCPUs (AMD EPYC), summing to 63 s.", "r²SCAN+SOC single point with band energies, 2 runs (10 atoms, 48 k-points): 13 s (bands at 9 k-points) and 28 s (with a search for the band edges over many further k-points) on 16 vCPUs (AMD EPYC).", "Together these used 1.7 vCPU-hours."]}}